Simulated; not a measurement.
{"material": "K(110) on PtSi(210) (MnP structure)", "family": "metal films on silicides and a germanide", "design": {"metal": "K(110)", "substrate": "PtSi(210)"}, "interface": "K(110) on PtSi(210) (MnP structure)", "metal_structure": "bcc", "model": "A clean film on a clean face, at 0 K. It is strained to a common cell with at least six of its atoms to a layer, and never to a smaller one or a multiple of that, even where the two lattices match, so it usually meets the face at many different sites. The work of adhesion is the work to part them, or twice the metal's surface energy if that is less. The contact angle follows from it by the Young–Dupré equation.", "method": "r²SCAN+rVV10 with PAW at 450 eV, in the DFT code. The learned potential PET-MAD searched for the face's reconstruction and the film's placing, and DFT relaxed the lowest that it found, with the ceramic's lower half held and the film's outer layers rigid. There is no dipole correction. Each material's crystal and surface energy, and an insulator's band edges, were calculated once beforehand, and aren't among this design's timed runs.", "check_against_measurements": {"summary": "No measurement of wetting was found for these crystals, so the values are unchecked. On insulating oxides and halides, the same method's changes were 0.73 J/m² off, against 0.84 for predicting none.", "properties": {}}, "known_limit": "The work to part is the strained film's, while the metal's surface energy is the unstrained one. The contact angle, the cap on the work of adhesion and any interface energy therefore mix the two, and may be biased where the strain changes the film's area by over 5%, as it does in this cell. The size of that bias wasn't calculated.", "warnings": ["To fit the cell, the film is strained by over 7% in one direction, far more than a thick film would hold. The work to part is that strained film's, while the metal's surface energy, which sets the contact angle and caps the work of adhesion, is the unstrained one."], "caution": "Some of these results are doubtful; see the notes after them.", "work_of_adhesion_J_per_m2": 0.26, "work_to_part_J_per_m2": 1.5, "work_to_part_before_sides_relax_J_per_m2": 1.63, "work_to_part_by_PET_MAD_J_per_m2": 1.21, "contact_angle_degrees": 0, "metal_surface_energy_J_per_m2": 0.13, "ceramic_surface_energy_mean_of_both_faces_J_per_m2": 1.63, "first_layer_above_highest_ceramic_atom_angstrom": 1.95, "first_layer_to_nearest_ceramic_atom": {"K–Si": {"least_angstrom": 3.38, "mean_angstrom": 3.48}, "K–Pt": {"least_angstrom": 3.18, "mean_angstrom": 3.24}}, "in_the_top_angstrom_of_a_cell_of_the_bare_face": "2 Si and 2 Pt", "area_angstrom2": 108.2, "film_principal_strains": [-0.0068, -0.0861], "angle_as_laid_between_film_shortest_in_plane_bond_and_face_shortest_repeat_degrees": 21.0, "k_mesh": [3, 2, 1], "crystals": ["PtSi is indexed in Pnma, with a = 5.602 Å, b = 3.598 Å, c = 5.934 Å, as DFT relaxed it. It started from the Crystallography Open Database's entry 2106969, which PET-MAD relaxed first."], "structure_relaxed_by_PET_MAD": {"cell_angstrom": [[-9.12, 0.0, 0.0], [0.0, -11.868, 0.0], [0.0, 0.0, 33.067]], "elements": ["Si", "Si", "Si", "Si", "Pt", "Pt", "Pt", "Pt", "Pt", "Pt", "Pt", "Pt", "Si", "Si", "Si", "Si", "Si", "Si", "Si", "Si", "Pt", "Pt", "Pt", "Pt", "Pt", "Pt", "Pt", "Pt", "Si", "Si", "Si", "Si", "Si", "Si", "Si", "Si", "Pt", "Pt", "Pt", "Pt", "Pt", "Pt", "Pt", "Pt", "Si", "Si", "Si", "Si", "Si", "Si", "Si", "Si", "Pt", "Pt", "Pt", "Pt", "Pt", "Pt", "Pt", "Pt", "Si", "Si", "Si", "Si", "K", "K", "K", "K", "K", "K", "K", "K", "K", "K", "K", "K", "K", "K", "K", "K", "K", "K", "K", "K", "K", "K", "K", "K"], "positions_angstrom": [[-1.328, -2.23, 5.5], [-1.328, -8.164, 5.5], [-5.888, -0.741, 5.501], [-5.888, -6.675, 5.501], [-3.506, -1.153, 5.881], [-3.506, -7.087, 5.881], [-8.067, -1.817, 5.883], [-8.067, -7.752, 5.883], [-4.966, -4.889, 6.846], [-4.966, -10.823, 6.846], [-0.406, -4.015, 6.846], [-0.406, -9.949, 6.846], [-2.42, -5.294, 6.981], [-2.42, -11.229, 6.981], [-6.98, -3.608, 6.982], [-6.98, -9.543, 6.982], [-8.96, -0.367, 7.447], [-8.96, -6.301, 7.447], [-4.399, -2.604, 7.444], [-4.399, -8.538, 7.444], [-6.331, -1.231, 8.015], [-6.331, -7.165, 8.015], [-1.772, -1.738, 8.015], [-1.772, -7.672, 8.015], [-7.828, -4.789, 8.986], [-7.828, -10.723, 8.986], [-3.268, -4.112, 8.986], [-3.268, -10.047, 8.986], [-5.278, -5.445, 9.333], [-5.278, -11.379, 9.333], [-0.718, -3.456, 9.333], [-0.718, -9.39, 9.333], [-7.19, -2.515, 9.797], [-7.186, -8.459, 9.804], [-2.625, -0.443, 9.804], [-2.631, -6.385, 9.792], [-0.058, -1.14, 10.144], [-0.062, -7.088, 10.145], [-4.619, -1.815, 10.146], [-4.616, -7.762, 10.142], [-1.544, -4.712, 11.132], [-1.53, -10.646, 11.16], [-6.106, -4.192, 11.134], [-6.092, -10.128, 11.16], [-8.09, -5.543, 11.705], [-8.077, -11.476, 11.742], [-3.527, -3.36, 11.709], [-3.514, -9.295, 11.742], [-5.445, -0.569, 12.127], [-5.47, -6.502, 12.055], [-0.908, -2.402, 12.064], [-0.881, -8.338, 12.133], [-2.89, -1.081, 12.278], [-2.859, -7.019, 12.249], [-7.422, -1.884, 12.258], [-7.449, -7.824, 12.275], [-4.42, -4.813, 13.344], [-4.411, -10.723, 13.414], [-8.979, -4.096, 13.347], [-8.974, -10.054, 13.423], [-2.018, -5.204, 13.629], [-2.043, -11.154, 13.667], [-6.577, -3.698, 13.636], [-6.6, -9.622, 13.662], [-8.04, -6.524, 15.24], [-13.256, -7.634, 15.164], [-10.114, -9.738, 16.523], [-8.708, -13.18, 15.206], [-5.552, -10.978, 16.521], [-12.628, -14.272, 15.252], [-5.452, -4.739, 19.362], [-10.024, -4.725, 19.371], [-8.121, -8.559, 20.15], [-7.277, -12.776, 20.109], [-12.777, -8.549, 20.097], [-11.748, -12.662, 19.918], [-6.946, -6.694, 23.818], [-11.506, -6.694, 23.818], [-9.986, -10.65, 23.818], [-8.466, -14.607, 23.818], [-5.426, -10.65, 23.818], [-13.026, -14.607, 23.818], [-5.426, -4.716, 27.567], [-9.986, -4.716, 27.567], [-8.466, -8.672, 27.567], [-6.946, -12.629, 27.567], [-13.026, -8.672, 27.567], [-11.506, -12.629, 27.567]]}, "structure_relaxed_by_DFT": {"cell_angstrom": [[-9.12, 0.0, 0.0], [0.0, -11.868, 0.0], [0.0, 0.0, 33.067]], "elements": ["Si", "Si", "Si", "Si", "Pt", "Pt", "Pt", "Pt", "Pt", "Pt", "Pt", "Pt", "Si", "Si", "Si", "Si", "Si", "Si", "Si", "Si", "Pt", "Pt", "Pt", "Pt", "Pt", "Pt", "Pt", "Pt", "Si", "Si", "Si", "Si", "Si", "Si", "Si", "Si", "Pt", "Pt", "Pt", "Pt", "Pt", "Pt", "Pt", "Pt", "Si", "Si", "Si", "Si", "Si", "Si", "Si", "Si", "Pt", "Pt", "Pt", "Pt", "Pt", "Pt", "Pt", "Pt", "Si", "Si", "Si", "Si", "K", "K", "K", "K", "K", "K", "K", "K", "K", "K", "K", "K", "K", "K", "K", "K", "K", "K", "K", "K", "K", "K", "K", "K"], "positions_angstrom": [[-1.328, -2.23, 5.5], [-1.328, -8.164, 5.5], [-5.888, -0.741, 5.501], [-5.888, -6.675, 5.501], [-3.506, -1.153, 5.881], [-3.506, -7.087, 5.881], [-8.067, -1.817, 5.883], [-8.067, -7.752, 5.883], [-4.966, -4.889, 6.846], [-4.966, -10.823, 6.846], [-0.406, -4.015, 6.846], [-0.406, -9.949, 6.846], [-2.42, -5.294, 6.981], [-2.42, -11.229, 6.981], [-6.98, -3.608, 6.982], [-6.98, -9.543, 6.982], [-8.96, -0.367, 7.447], [-8.96, -6.301, 7.447], [-4.399, -2.604, 7.444], [-4.399, -8.538, 7.444], [-6.331, -1.231, 8.015], [-6.331, -7.165, 8.015], [-1.772, -1.738, 8.015], [-1.772, -7.672, 8.015], [-7.828, -4.789, 8.986], [-7.828, -10.723, 8.986], [-3.268, -4.112, 8.986], [-3.268, -10.047, 8.986], [-5.278, -5.445, 9.333], [-5.278, -11.379, 9.333], [-0.718, -3.456, 9.333], [-0.718, -9.39, 9.333], [-7.215, -2.515, 9.796], [-7.21, -8.455, 9.805], [-2.652, -0.448, 9.804], [-2.657, -6.388, 9.794], [-0.08, -1.145, 10.145], [-0.079, -7.09, 10.147], [-4.641, -1.814, 10.149], [-4.642, -7.758, 10.146], [-1.588, -4.695, 11.124], [-1.581, -10.63, 11.143], [-6.15, -4.21, 11.125], [-6.141, -10.145, 11.145], [-8.112, -5.565, 11.695], [-8.106, -11.499, 11.72], [-3.551, -3.342, 11.696], [-3.546, -9.276, 11.72], [-5.514, -0.607, 12.132], [-5.537, -6.54, 12.079], [-0.974, -2.365, 12.081], [-0.952, -8.298, 12.131], [-2.95, -1.047, 12.292], [-2.921, -6.989, 12.261], [-7.482, -1.917, 12.266], [-7.51, -7.861, 12.292], [-4.455, -4.814, 13.284], [-4.466, -10.726, 13.343], [-9.014, -4.094, 13.286], [-9.027, -10.05, 13.342], [-2.049, -5.192, 13.629], [-2.096, -11.116, 13.653], [-6.608, -3.712, 13.632], [-6.656, -9.661, 13.655], [-8.034, -6.502, 15.197], [-13.249, -7.668, 15.125], [-10.014, -9.659, 16.456], [-8.7, -13.124, 15.151], [-5.435, -11.063, 16.482], [-12.622, -14.275, 15.207], [-5.468, -4.698, 19.305], [-10.042, -4.75, 19.316], [-8.117, -8.58, 20.145], [-7.258, -12.749, 20.114], [-12.793, -8.558, 20.093], [-11.72, -12.659, 19.922], [-6.946, -6.694, 23.807], [-11.506, -6.694, 23.807], [-9.986, -10.65, 23.807], [-8.466, -14.606, 23.807], [-5.426, -10.65, 23.807], [-13.026, -14.606, 23.807], [-5.426, -4.716, 27.556], [-9.986, -4.716, 27.556], [-8.466, -8.672, 27.556], [-6.946, -12.628, 27.556], [-13.026, -8.672, 27.556], [-11.506, -12.628, 27.556]]}, "work_of_adhesion_is_capped": "The calculated work to part is larger than the metal's own work of cohesion, so the work of adhesion is the latter. The work to part is the interface's, and a margin of under about 0.1 J/m² doesn't settle which would break first.", "notes_on_the_results": {"warnings": ["The first layer's atoms have moved sideways against one another by 1.1 Å in rms, so that layer has turned or rearranged under the rest of the film, and the results are for that structure. In PET-MAD this placing takes 1.21 J/m² to part, against a median of 1.20 for all 16."]}, "run_times": ["search of a film's placings with PET-MAD (88 atoms): 84 s on 16 vCPUs (Intel Xeon).", "r²SCAN+rVV10 relaxation of a slab, 5 runs (24 to 88 atoms): 26 to 556 s each on 16 vCPUs (AMD EPYC, Intel Xeon)."]}